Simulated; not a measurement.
{"formula": "CaAgAu2", "space_group": "Cmcm", "property": "orbital make-up of the electronic states", "method": {"name": "r²SCAN, with Löwdin's projections of the states", "program": "our DFT code", "known_error": "In our tests on 61 crystals, our DFT code and VASP agreed within 0.05 eV on a centre and 1 point on a share nine times in ten, but another choice of orbitals often changes a share by 10 to 60% of itself, and typically moves a centre by 0.1 eV, or by 0.3 for an early metal's d and 0.7 for a metal's p."}, "notes": ["Our DFT code projects the states on free atoms' orbitals, made orthogonal by Löwdin's method, and our own script averages over energy, so counts and shares are approximate.", "A shell's centre is the mean energy of the middle 80% of its filled states, over all its element's atoms, and its marks are the means around their 10% and 90% points. Its count includes its share of the bonds, so a formally empty shell has one too.", "Energies are from the Fermi level, and states are counted down to −12 eV. A shell may have gaps between its marks, so its centre is a mean and needn't be a level. Weight in a distant band can pull a mark far out, and the centre too.", "Densities of states are of both spins, and are converged to about 5%, except beside narrow peaks and in dips. Those at the Fermi level are averaged over about 0.1 eV, so beside a steep edge they take in its tail.", "The empty d shell of Ca is projected on for the shares, and not for the counts.", "The d shell of Ca is wide enough to take in part of the neighbours' states, so its weight at the Fermi level can be too high.", "These states are calculated without spin–orbit coupling, which would split Au 5d."], "caution": "Some of these results are doubtful; see the notes after them.", "structure": {"cell": {"a": 6.794, "b": 7.477, "c": 6.376}, "sites": [["Ca", "4c", 0, 0.2152, 0.25], ["Ag", "4c", 0, 0.7805, 0.25], ["Au", "8e", 0.2871, 0, 0]], "relaxed_in": "r²SCAN", "starting_structure": "a calculated one from the Alexandria database"}, "values": {"filled_shells": {"Ag 4d": {"electrons_per_atom": 9.9, "centre_eV": -4.62, "lower_mark_eV": -5.7, "upper_mark_eV": -3.3}, "Au 5d": {"electrons_per_atom": 9.8, "centre_eV": -4.37, "lower_mark_eV": -5.6, "upper_mark_eV": -3.2}}, "states_at_the_fermi_level_per_eV_per_atom": 0.29, "mean_states_per_eV_per_atom_in_ranges_from_the_fermi_level": {"−1.5 to 0 eV": 0.28, "−0.3 to 0 eV": 0.29, "0 to 0.3 eV": 0.3, "0 to 1.5 eV": 0.35}, "shares_at_the_fermi_level_percent": {"Ca 3d": 28, "Au 5d": 8, "Ag 4d": 2, "the rest": 61}, "states_at_the_fermi_level_per_eV_per_atom_of_its_element": {"Ca 3d": 0.33, "Ag 4d": 0.028, "Au 5d": 0.048}}, "ground_state": {"method": "r²SCAN", "program": "our DFT code", "energy_above_hull_meV_per_atom": 61, "magnetic_order": "none"}, "notes_on_the_results": {"notes": ["Within 1.5 eV of the Fermi level the density of states, per eV and atom and averaged over about 0.1 eV, is highest (0.41) at +1.20 eV. Within 1.5 eV of the Fermi level it is lowest (0.24) at −0.60 eV.", "The rest of the states lies in shells that aren't named, such as most elements' outer s, or in no orbital, as between the atoms. At the Fermi level it is so large that the named shells are a poor description. Most metals' empty p shells aren't projected on, so their neighbours' counts and shares take in part of that weight."]}, "run_times": {"this_property": ["Our DFT code, r²SCAN single point with density of states, 2 runs (8 atoms, 294 k-points, 1,859-point k-mesh for the density of states): 27 to 43 s each on 16 vCPUs (Intel Xeon).", "Of these, the runs added for the analysis of the shells (methods run: r²SCAN) used 11 vCPU-minutes.", "Of these, the runs added for the analysis of the Fermi level (methods run: r²SCAN) used 7.2 vCPU-minutes.", "A calculation may also rest on runs that weren't added for it."]}}